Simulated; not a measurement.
{"formula": "Pr3Co3Ga", "space_group": "Cmcm", "property": "Bader charges", "method": {"name": "r²SCAN, with Bader's analysis of the density", "program": "our DFT code", "known_error": "In our tests on ten compounds of lanthanides with 4f in the core, our DFT code's charge on the lanthanide was 0.03 to 0.08 e higher than VASP's, and no other element's differed by more."}, "notes": ["Sites are numbered by element in the order of the structure's list, and are given only where an element's atoms differ by 0.05 e or more.", "A Bader charge is not an oxidation state: in a salt it's usually smaller, and in an alloy it also counts how the atoms share the space.", "Our own script averages the atoms' charges, and gives any maximum of the density on a bond between two like atoms of a non-metal or metalloid to those atoms.", "Electrons between the atoms, as in an electride, count as an atom's unless the density has a maximum there.", "The remaining notes are on the crystal's structure and ground state.", "Pr is calculated as trivalent, with its 4f electrons held in the core, so their moment and levels are left out. Its PAW file is pslibrary's, regenerated with an added f projector that was set by agreement with VASP.", "r²SCAN puts the magnetic metals Cr, Fe and Co too low in energy beside many of their compounds, so one that has been made can seem unstable, most of all where that element is among its competing phases.", "r²SCAN can give a metal moments that are too large, or that the real one lacks, and can choose the wrong order."], "caution": "The crystal's structure or ground state is in some doubt; see the notes after the results.", "values": {"mean_charges_e": {"Pr": 1.13, "Co": -0.9, "Ga": -0.69}, "charges_of_unlike_sites_e": {"Co1": -1.15, "Co2": -0.78}, "mean_basin_volumes_Å3": {"Pr": 23.2, "Co": 19.4, "Ga": 21.5}}, "structure": {"cell": {"a": 4.327, "b": 10.853, "c": 12.731}, "sites": [["Pr", "4c", 0, -0.024, 0.25], ["Pr", "8f", 0, 0.2649, 0.1069], ["Co", "4c", 0, 0.6517, 0.25], ["Co", "8f", 0, 0.4382, 0.5847], ["Ga", "4a", 0, 0, 0]], "relaxed_in": "r²SCAN", "starting_structure": "a calculated one from the Materials Project"}, "ground_state": {"method": "r²SCAN", "program": "our DFT code", "energy_above_hull_meV_per_atom": 79, "magnetic_order_without_4f_moments": "antiferromagnetic"}, "notes_on_the_results": {"notes": ["The remaining notes are on the crystal's structure and ground state.", "The crystal's relaxation moved far from the starting structure."]}, "run_times": {"this_property": ["Our DFT code, r²SCAN single point with Bader charges (28 atoms, 162 k-points, spin-polarised): 2.8 min on 16 vCPUs (AMD EPYC)."]}}